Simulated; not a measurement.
{"formula": "ScSbO3", "space_group": "C2/c", "property": "spin–orbit splittings at the band edges", "method": {"name": "r²SCAN with spin–orbit coupling", "program": "dft", "known_error": "In our tests on 11 semiconductors with no atom heavier than tellurium, r²SCAN's split-off energies were typically 5% under the measured ones (in Carrier and Wei, arXiv:cond-mat/0403409), while its gaps are usually too narrow, and its spin splittings have had only one test against measurement (Sakano et al., arXiv:1205.3005)."}, "notes": ["The bands, and so the gap, were made self-consistent with spin–orbit coupling, with no atom moved.", "The crystal has an inversion, which with time reversal keeps every level twofold, so no band's spins are split.", "Coordinates of k are in the reciprocal axes of the conventional cell.", "The remaining notes are on the crystal's structure and ground state.", "The gap in r²SCAN is typically 20 to 30% too narrow, by our tests."], "values": {"r²SCAN_gap_without_the_coupling_eV": 3.39, "r²SCAN_gap_with_the_coupling_eV": 3.37, "valence_top_at": "zone-boundary point k = (0.5, 0.5, −0.5)", "conduction_bottom_at": "zone-boundary point k = (1, 0, 0)", "valence_spin_splitting_meV": 0, "valence_spin_splitting_coefficient_α_eV_Å": 0, "conduction_spin_splitting_meV": 0, "conduction_spin_splitting_coefficient_α_eV_Å": 0}, "structure": {"cell": {"a": 9.857, "b": 5.871, "c": 10.071, "beta": 106.9}, "sites": [["Sc", "4c", 0.25, 0.25, 0], ["Sc", "4e", 0, 0.2416, 0.25], ["Sb", "8f", 0.1418, 0.3444, 0.645], ["O", "8f", 0.0872, 0.328, 0.0904], ["O", "8f", 0.1468, 0.4614, 0.8331], ["O", "8f", 0.1662, 0.0404, 0.3636]], "relaxed_in": "r²SCAN", "starting_structure": "a guess, made by putting other elements into another crystal's structure, and relaxing or resizing it with learned potentials"}, "ground_state": {"method": "r²SCAN", "program": "dft", "energy_above_hull_meV_per_atom": 74, "magnetic_order": "none"}, "notes_on_the_results": {"notes": ["Without the coupling, the valence edge at the zone-boundary point k = (0.5, 0.5, −0.5) has three levels within 241 meV. With it, the second pair of levels there lies 215 meV lower than the first, and the third 241 meV lower. The closest fit to one threefold level has a split-off energy of 2.0 meV. That doesn't count as a value, since unrelated levels can fit so small an energy by chance.", "Without the coupling, the conduction edge isn't a threefold level that lies clear of the other bands, so it gets no split-off energy."]}, "run_times": {"this_property": ["r²SCAN+SOC single point with band energies (20 atoms, 32 k-points, with a search for the band edges over many further k-points): 21 s on 16 vCPUs (AMD EPYC)."]}}